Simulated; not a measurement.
{"fragment": "CH3", "formula": "CH3", "covered_by": "CH3CH(CH3)O*, 6 in the cell, or 4.4 a nm²", "face": "C54-TiSi₂(111)", "about": "Part of a network of reactions for the thermal atomic layer deposition of TiSi2 on itself. The slab was cut from the crystal at rev-vdW-DF2's lattice (a = 4.805, b = 8.267, c = 8.541 Å), and is 6.9 Å thick, with its lowest 42% of atoms held and Si outermost. In rev-vdW-DF2 it had the lowest surface energy of 26 endings of 9 low-index faces that aren't polar, each in its smallest cell, at chemical potentials midway between those of the film's equilibria with its two neighbouring solids. In rev-vdW-DF2's tests of this slab with Cl, CO and an adatom, a finer k-mesh than the energies' moved an energy of adsorption by up to 0.01 eV (1.1%), a wider cell (where the site was the same) by 0.006 eV (0.5%), and more held layers by 0.04 eV (3.5%), where the percentages are of those energies' mean size. The film is taken to be this form of the crystal, though it may grow in another, or be amorphous.", "method": "Plane-wave PAW DFT in our DFT code. rev-vdW-DF2 made the structures and vibrations, from starts that learned potentials proposed, and r²SCAN+rVV10, optB88-vdW and RPBE are single points on those structures. optB88-vdW is close kin to rev-vdW-DF2, so their agreement shows little. RPBE has no dispersion, so it binds large fragments too weakly, to the slab and to each other. A star marks what is adsorbed. Energies are electronic, with no zero-point energy unless they say so. PET-MAD ran with D3 dispersion. The slab is Ti24Si48, with its lowest 30 atoms held, in a cell of 1.36 nm² by 25 Å, with a dipole correction. Its k-mesh is 2×2 shifted for structures and 3×3 for energies, which are extrapolated from a Gaussian smearing of 0.2 eV. Each energy had a search for lower electronic states. rev-vdW-DF2's also tested for a magnet, and the other methods have spin only where it found one. In a bond or a structure the slab's atoms are marked (s) and the layer's (l), and z is from the slab's highest atom under the layer alone. Atoms count as bonded within 1.22 times the sum of their covalent radii plus 0.1 Å, and hollows of different stacking aren't told apart. Wavenumbers are with the slab held still, so by the reduced mass the stretch of a bond to one of its atoms is too low, by up to about half where that atom is much the lighter. The layer is held still too, so the stretch of a heavy atom's bond to one of its light atoms can be several times too low. The layer's copies are spectators, and whatever the equation names is added to them. Every structure has that same count, which stay whole on the slab but are arranged anew, and its energy is taken against the layer alone, as its own search arranged it, which needn't be the lowest way. What is added can squeeze the spectators into the rest of a small cell, which can cost more than on a wide face at this coverage. Only a metal atom that is added, bare or in a complex, may bond to spectators, and not if one of its ligands is their like. Any other bond to one counts as another species, and so as another step. Whether such a layer would form, or last at a process's temperature, isn't tested here.", "the_layer_alone_in_rev-vdW-DF2": {"copies_by_their_bonds": {"O to 1 Si": 3, "O to 1 Si and 1 Ti": 3}, "it_rebuilds_the_face": "It moves atoms of the slab by up to about 1.1 Å."}, "known_errors": ["Against 9 binding energies of H, O and small molecules on Ru, Rh and Ir, derived from measurements, the mean absolute error was 0.33 eV (29% of the mean size) in rev-vdW-DF2, 0.49 (43%) in r²SCAN+rVV10, 0.33 (29%) in optB88-vdW and 0.29 (25%) in RPBE. In rev-vdW-DF2, all of them were too strong. RPBE's error is mostly that of NH₃ and two alkanes, which it binds too weakly or not at all. In rev-vdW-DF2, 7 differences between them of over 0.2 eV (0.61 on average) were 25% off, and 100% had the right sign. So rev-vdW-DF2 missed our pass mark (0.2 eV and 25%, with differences under 50% off and 85% right in sign). Trends between faces are barely tested. No measured case had a halogen, a precursor or a large ligand, or was on Mo or a compound.", "That check is of clean faces. Among spectators only two values were checked, water's binding among O on Ru and CO's barrier to burning among O on Rh (with 0.44 of a layer, against the measured 0.5), and the mean absolute error was 0.18 eV (20% of the mean size) in rev-vdW-DF2, 0.33 (37%) in r²SCAN+rVV10, 0.18 (21%) in optB88-vdW and 0.27 (30%) in RPBE. These are too few for a pass.", "A lower arrangement may exist. A fragment that is no step's reactant has seldom had such a start.", "Of 161 random states and tops on covered faces, a search twice as long from another seed found one lower by over 0.1 eV for 29 (18%), by 1.12 eV at most, and only a higher one for 25. It found one for 1 of the 2 that had none.", "In 14 random cases with no spin in the narrower cells, VASP's r²SCAN+rVV10 gave the saddles' heights over their two ends within 0.008 eV of this program's on average (1.0% of their mean size), and 0.04 eV at worst."], "search": "The learned potential PET-MAD relaxed 124 starts, and then 64 changes to the lowest. Some were set aside, as a spectator broke up (26 starts); one of the slab's atoms left its site (6 starts). Another learned potential relaxed the lowest again. DFT relaxed 5 of the proposed structures.", "reaction": "CH3(g) → CH3*", "its_energy_eV": {"covered": {"rev-vdW-DF2": -1.85, "r²SCAN+rVV10": -1.75, "optB88-vdW": -1.81, "RPBE": -0.67, "range": "1.18 eV, 78% of their mean size (0.10 eV without RPBE)", "signs": "agree"}, "clean": {"rev-vdW-DF2": -2.18, "r²SCAN+rVV10": -2.09, "optB88-vdW": -2.11, "RPBE": -1.72}}, "rise_from_the_clean_face_eV": {"rev-vdW-DF2": 0.33, "r²SCAN+rVV10": 0.33, "optB88-vdW": 0.3, "RPBE": 1.05, "range": "0.75 eV, 149% of their mean size (0.03 eV without RPBE)", "signs": "agree"}, "in_rev-vdW-DF2": {"bonded": "C to 1 Si", "bonded_on_the_clean_face": "C to 1 Si", "bonds_to_the_slab_Å": {"C1–Si(s)": [1.9]}, "own_bonds_Å": {"C1–H2": 1.1, "C1–H3": 1.1, "C1–H4": 1.1}, "bader_charge_e": -0.68, "bader_charges_e": {"C1": -0.68, "H2": -0.01, "H3": 0.01, "H4": 0.0}, "work_function_eV": {"the_layer_alone": 3.34, "with_it": 3.21}, "to_the_nearest_spectators_Å": ["H3–H(l) 1.89", "H2–H(l) 2.24", "H4–H(l) 2.71"], "structure_Å": "C1 0.00 0.00 1.48; H2 -0.72 0.16 2.29; H3 0.93 0.52 1.73; H4 0.20 -1.08 1.40; Si(s) -0.66 0.67 -0.18; H(l) 2.59 -0.38 1.76; H(l) -2.80 0.05 3.10; H(l) 1.36 -3.51 1.69"}, "doubts": ["Some of these results are doubtful; see the notes after them."], "notes_on_the_results": {"doubts": ["CH3*, with the layer, moves an atom of the slab by about 1.25 Å, so it doesn't simply lie on the face as that was cut.", "In rev-vdW-DF2 2 of 5 starts of CH3* didn't stay as they were. The lowest of those moved an atom of the surface by 1.9 Å, 0.23 eV above the given state."]}, "run_times": ["a search for a fragment's layers with the learned potential PET-MAD (204 atoms): 7,792 s on 16 vCPUs (AMD EPYC).", "anneals by molecular dynamics, and relaxations with a learned potential, and not DFT (138 atoms): 134 s on one shared H100.", "relaxations with a learned potential, and not DFT, 2 runs (138 to 142 atoms): 2 to 3 s each on one shared H100.", "rev-vdW-DF2 relaxation of a slab in our DFT code, 10 runs (138 to 142 atoms): 80 to 387 s each on 16 vCPUs (AMD EPYC, Intel Xeon).", "rev-vdW-DF2 single point on a slab in our DFT code, with a search for lower electronic states, 3 runs (138 to 142 atoms): 53 to 401 s each on 16 vCPUs (AMD EPYC).", "a search for a fragment's poses with the learned potential PET-MAD (76 atoms): 107 s on 16 vCPUs (AMD EPYC).", "a search for a fragment's poses among spectators with the learned potential PET-MAD (142 atoms): 1,927 s on 16 vCPUs (Intel Xeon).", "r²SCAN+rVV10 single point on a slab in our DFT code, with a search for lower electronic states, 2 runs (138 to 142 atoms): 208 to 217 s each on 16 vCPUs (AMD EPYC).", "optB88-vdW single point on a slab in our DFT code, with a search for lower electronic states, 2 runs (138 to 142 atoms): 76 to 77 s each on 16 vCPUs (AMD EPYC, Intel Xeon).", "RPBE single point on a slab in our DFT code, with a search for lower electronic states, 2 runs (138 to 142 atoms): 41 to 62 s each on 16 vCPUs (AMD EPYC, Intel Xeon).", "rev-vdW-DF2 force constants of an adsorbate by finite differences in our DFT code (142 atoms): 352 s on 16 vCPUs (AMD EPYC)."]}